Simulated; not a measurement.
{"formula": "Li2ZrO3", "space_group": "C2/c", "property": "relaxed structure and ground state", "method": {"name": "r²SCANh", "program": "dft", "in_general": "The crystal is relaxed with density functional theory in a plane-wave PAW code, using r²SCANh, a hybrid of r²SCAN with a tenth of exact exchange, with spin. DFT starts from a learned potential's guess (PET-MAD or PET-OMat) where that lies near the starting structure, and from the starting structure too where the guess goes far. A few collinear magnetic orders are tried wherever a moment survives, and the relaxation keeps the starting symmetry unless such an order lowers it. All this is at 0 K, for perfectly ordered crystals, without zero-point energy, spin–orbit coupling, a Hubbard U or long-range dispersion forces. Here r²SCAN relaxes each crystal first and searches its magnetic orders. r²SCANh then relaxes it again on a coarser k-mesh, and its energy is corrected to the usual mesh by the change that r²SCAN shows between the two. That leaves an error of about 2 meV per atom in an insulator, and up to 20 in a metal. Where both functionals give a crystal no moments and a gap of over 0.15 eV, and r²SCAN shows that the coarser mesh displaces its structure, that is corrected in the same way."}, "structure": {"cell": {"a": 5.364, "b": 9.01, "c": 5.39, "beta": 112.14}, "sites": [["Li", "4e", 0, 0.241, 0.25], ["Li", "4e", 0, 0.9251, 0.25], ["Zr", "4e", 0, 0.5914, 0.25], ["O", "4c", 0.25, 0.25, 0], ["O", "8f", 0.2306, 0.4244, 0.5132]], "relaxed_in": "r²SCANh", "starting_structure": "a calculated one from the Materials Project", "before_relaxation": {"space_group": "C2/c", "cell": {"a": 5.349, "b": 9.029, "c": 5.385, "beta": 111.78}, "sites": [["Li", "4e", 0, 0.2403, 0.25], ["Li", "4e", 0, 0.9242, 0.25], ["Zr", "4e", 0, 0.5913, 0.25], ["O", "4c", 0.25, 0.25, 0], ["O", "8f", 0.2321, 0.4241, 0.5117]]}}, "values": {"volume_Å3_per_atom": 10.05, "density_g_per_cm3": 4.21, "formation_energy_eV_per_atom": -2.979, "band_gap_eV": 5.37, "least_direct_gap_eV": 5.39, "magnetic_order": "none"}, "notes_on_the_results": {"notes": ["Relaxed Li₂ZrO₃: space group C2/c, 12 atoms in the primitive cell, 10.05 Å³ per atom, 4.21 g/cm³", "Neighbours: Li1 has 6 O (2 at 2.13, 2 at 2.22 and 2 at 2.23 Å) [LiO₆ octahedron, angles 84 to 95°]. Li2 has 6 O (2 at 2.04, 2 at 2.18 and 2 at 2.38 Å) [LiO₆ octahedron, uneven bonds, angles 86 to 97°]. Zr has 6 O (2 at 2.07, 2 at 2.09 and 2 at 2.12 Å) [ZrO₆ octahedron, angles 83 to 93°]. O1 has 2 Zr at 2.07 Å and 4 Li (2 at 2.18 and 2 at 2.23 Å). O2 has 4 Li at 2.04 to 2.38 Å and 2 Zr at 2.09 and 2.12 Å. The shortest Li–Li distance is 2.85 Å, Li–Zr 3.00 Å and Zr–Zr 3.16 Å.", "Formation energy: −2.979 eV per atom, from bcc Li (space group Im-3m), ω-Zr (space group P6/mmm; r²SCANh puts this form 13 meV per atom lower than hcp Zr) and O₂ molecules.", "Magnetism: no moments.", "r²SCAN had relaxed the crystal to 10.11 Å³ per atom.", "Band gap (r²SCANh): 5.37 eV, indirect, from Γ to the zone-boundary point k = (0, 1, 0). The least direct gap is 5.39 eV, at the zone-boundary point k = (0, 1, 0). On this structure r²SCAN's gap is 4.50 eV, and its least direct gap is 4.52 eV. Here k is in the reciprocal axes of the conventional cell."]}, "run_times": {"this_calculation": ["r²SCAN single point, 4 runs (12 atoms): from 3 s (3×3×3 k-mesh) to 14 s (288 k-points) on 4 vCPUs (AMD EPYC), summing to 34 s.", "r²SCAN relaxation (12 atoms, 84 k-points, 6 steps): 11 s on 4 vCPUs (AMD EPYC).", "r²SCANh relaxation (12 atoms, 3×3×3 k-mesh, 6 steps): 19 s on 16 vCPUs (Intel Xeon).", "r²SCAN single point with band energies (12 atoms, 84 k-points, bands at 150 k-points): 8 s on 16 vCPUs (Intel Xeon).", "r²SCAN single point with band energies (12 atoms, 84 k-points, bands at 10 k-points): 3 s on 4 vCPUs (AMD EPYC).", "r²SCANh single point with band energies (12 atoms, 36 k-points, bands at 1 k-point): 9 s on 16 vCPUs (Intel Xeon).", "Together these used 13 vCPU-minutes."]}}